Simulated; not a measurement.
{"subject": "cubic SrTiO₃ with Mo on 6.25% of the Ti sites (1.0×10²¹ cm⁻³)", "series": ["Dopants on 6.25% of the Ti sites of cubic SrTiO₃ (1.0×10²¹ cm⁻³)", "Mo on Ti in cubic SrTiO₃"], "host": {"name": "cubic SrTiO₃", "space_group": "Pm-3m", "conventional_vectors_ang": {"a": [3.907, 0.0, 0.0], "b": [0.0, 3.907, 0.0], "c": [0.0, 0.0, 3.907]}, "about": "Its lattice was relaxed beforehand in our DFT code, with r²SCAN. It's kept cubic, as at room temperature, though its octahedra would turn at 0 K.", "conduction_edge_at": "Γ", "valence_edge_at": "R"}, "cell": {"about": "One neutral dopant in a periodic cell with the undoped lattice, so the dopants form an ordered array, all of them substitutional, with no pairs, clusters or compensating defects. It doesn't show whether so much can be dissolved, or how much of it would be active in a real sample. In particular, one neutral dopant can't form a negative DX centre by taking another's electron.", "formula": "Sr16Ti15O48Mo", "nearest_dopants_apart_ang": 11.1, "vectors_ang": [[0.0, 7.813, 7.813], [7.813, 0.0, 7.813], [7.813, 7.813, 0.0]]}, "structure": {"method": "r²SCAN in VASP 6.6.1 (our patched build), on a k-mesh of 3×3×3, through Γ, with our own optimiser. PBEsol first relaxed 6 starts with no symmetry in a cell of 80 atoms: the dopant on its site, with its neighbours moved out or in, with a bond broken in either of two ways, and shaken. r²SCAN then relaxed the lowest few there, each with the symmetry that it nearly had, and the best once more with no symmetry and a bond stretched. That search was repeated in a cell of 40 atoms, where free electrons cost more, and its best form, if new, was tried too. A form with less symmetry is taken only if it's lower by about 0.03 eV. In r²SCAN, a dopant whose valence differs from the replaced atom's began with a moment, and unless one is given lost it, or was lower without it. A hybrid's own relaxation, which wasn't run, might trap a carrier that this leaves free.", "known_error": "The search can miss a lower form for a dopant with two or more spare electrons. ", "site": "Ti site, beside 6 O", "point_group": "m-3m", "keeps_the_site's_symmetry": true, "dopant's_move_ang": 0.0, "bonds_ang": ["O 1.966", "O 1.966", "O 1.966", "O 1.966", "O 1.966", "O 1.966"], "moment_bohr_magnetons": 2.0, "the_replaced_atom's_bonds_ang": ["O 1.953", "O 1.953", "O 1.953", "O 1.953", "O 1.953", "O 1.953"], "atoms_near_the_dopant_ang": ["Mo 0.000 0.000 0.000", "O -1.966 0.000 0.000", "O 0.000 -1.966 0.000", "O 0.000 0.000 -1.966", "O 0.000 0.000 1.966", "O 0.000 1.966 0.000", "O 1.966 0.000 0.000", "Sr -1.972 -1.972 -1.972", "Sr 1.972 1.972 -1.972", "Sr 1.972 -1.972 1.972", "Sr 1.972 1.972 1.972", "Sr -1.972 -1.972 1.972", "Sr -1.972 1.972 -1.972", "Sr -1.972 1.972 1.972", "Sr 1.972 -1.972 -1.972", "Ti 0.000 0.000 3.921", "Ti 0.000 3.921 0.000", "Ti -3.921 0.000 0.000", "Ti 3.921 0.000 0.000", "Ti 0.000 -3.921 0.000", "Ti 0.000 0.000 -3.921"], "other_forms": [{"energy_over_it_eV": -0.03, "site": "Ti site, beside 6 O", "point_group": "4/mmm", "keeps_the_site's_symmetry": false, "dopant's_move_ang": 0.0, "bonds_ang": ["O 1.957", "O 1.957", "O 1.957", "O 1.957", "O 1.999", "O 1.999"], "moment_bohr_magnetons": 2.0}], "notes": ["Another site or form lies close, and the other methods might prefer it."]}, "lattice_strain": {"method": "r²SCAN in VASP 6.6.1 (our patched build): the doped cell's stress, less the undoped cell's and corrected for the plane waves' cutoff and the forces left on its atoms, over the host's stiffness. This is the strain that would free the cell, to first order, averaged over the dopant's orientations. It includes the free carriers' own effect. The bands below are at the undoped lattice, and the gap's further change is the undoped host's under this strain, in r²SCAN.", "known_error": "Against measured lattices, for 17 dopants in Si, Ge, diamond, GaAs, GaSb and two oxides, the median error in the strain over the dopants' density was 0.25 Å³, or 9%, with every sign right, which passed our check. In those oxides, Nb's in SrTiO₃ was 1% too large, and Sn's in In₂O₃ 37% too small. It has no layered host. ", "mean_linear_strain_percent": 0.132, "linear_strain_over_the_dopants'_density_ang3": 1.26, "gap's_further_change_eV": -0.009}, "bands": {"method": "Each method is a self-consistent run in VASP 6.6.1 (our patched build) on the structure above, with a Gaussian smearing of 0.08 eV and no spin–orbit coupling. Our own script unfolds its orbitals by projecting them on the host's Bloch states. A doped cell's band edge is where most of the weight of the host's edge state has gone, so the dopant's own states may lie in the gap beyond it. Where the dopant splits degenerate states, an edge or valley is the mean of those that fold onto one k-point of the cell. Changes are from the same cell with no dopant, and an edge's own shift is against the mean potential at the cores of the host's atoms beyond the dopant's neighbours. A share on an atom is that of the weight within all the atoms' spheres. Carriers count as free where over half of their orbital (or 35%, if that gives a whole number of them) lies on the host's few states nearest the edge, or nearly all on its nearest dozen, and the edge itself holds some. Two filled orbitals that share one such state evenly count as one. The plane waves reach 430 eV, with the PAW files Mo_sv, O_GW, Sr_sv and Ti_sv. Levels are from the doped cell's valence edge, and their ranges are over the k-points that were run. The dopant's own are the states with over a quarter of their weight on it, within the energies that were looked at. For these levels, an edge that isn't well defined is taken as the undoped cell's, aligned by the potential at the cores, or, in a cell with no free carriers or partly filled band, as its lowest empty level, if that is higher.", "known_error": "Which of a dopant's carriers are bound, and its own levels, weren't checked against measurements, and one dopant in a cell can't be a mixture of charge states. Mo on 6.25% of In₂O₃'s In sites has no free electrons here in HSE06, though measured Mo-doped films have 2 to 5×10²⁰ cm⁻³. In our tests on F in ZnO and Al in Si, a cutoff of 620 eV with finer grids moved the meta-GGAs' change of gap, Fermi level and mass by at most 1%. For Al in 54 atoms of Si, a finer k-mesh moved HSE06's by 3%, 1% and under 1%. The array's shape matters. For 147 dopants in two shapes of cell, scaled to one concentration, r²SCAN's change of gap differed by a median of 0.012 eV (28% of it), and for one in ten by over 0.04 eV, or more than its own size. ", "r²SCAN, a meta-GGA": {"k_mesh": "6×6×6, through Γ", "spin": "It was started with a moment, and the array's moments are all parallel. An edge's level is the two spins' mean.", "outcome": "The dopant mixes so strongly with the host's conduction band that its electrons are neither clearly free nor clearly bound, so they are given no number, Fermi level or mass.", "moment_bohr_magnetons": {"cell": 2.0, "in_the_dopant's_sphere": 1.14, "in_its_neighbours'": 0.01}, "undoped_gap_eV": 2.279, "conduction_edge": {"note": "It isn't well defined, since the dopant spreads its weight over levels that lie well apart.", "split_in_the_majority_spin_between": [{"shift_eV": -0.499, "weight_percent": 49}, {"shift_eV": 0.101, "weight_percent": 42}, {"shift_eV": 0.799, "weight_percent": 9}]}, "valence_edge": {"shift_eV": -0.057, "weight_kept_percent": 99, "on_the_dopant_percent": 0.0, "split_in_the_majority_spin_between": [{"shift_eV": -0.157, "weight_percent": 8}, {"shift_eV": -0.047, "weight_percent": 91}], "minority_spin_over_majority_eV": -0.002}, "impurity_bands_in_the_gap": [{"spin": "majority", "mean_eV": 2.1, "range_eV": [1.84, 2.32], "filled_percent": 67, "on_the_dopant_percent": 53, "on_its_neighbours_percent": 13, "can_hold_electrons": 3}], "dopant's_own_levels": [{"shell": "d", "lies": "in the gap", "spin": "majority", "mean_eV": 2.11, "range_eV": [1.84, 2.32], "filled_percent": 63, "on_the_dopant_percent": 53}], "energies_looked_at_eV": [-1.0, 5.5]}, "TASK, a meta-GGA made for band gaps": {"k_mesh": "6×6×6, through Γ", "spin": "It was started with a moment, and the array's moments are all parallel. An edge's level is the two spins' mean.", "outcome": "The dopant mixes so strongly with the host's conduction band that its electrons are neither clearly free nor clearly bound, so they are given no number, Fermi level or mass.", "moment_bohr_magnetons": {"cell": 2.0, "in_the_dopant's_sphere": 1.3, "in_its_neighbours'": -0.09}, "undoped_gap_eV": 2.707, "conduction_edge": {"note": "It isn't well defined, since the dopant spreads its weight over levels that lie well apart.", "split_in_the_majority_spin_between": [{"shift_eV": -0.6, "weight_percent": 44}, {"shift_eV": 0.082, "weight_percent": 45}, {"shift_eV": 0.752, "weight_percent": 11}]}, "valence_edge": {"shift_eV": -0.055, "weight_kept_percent": 99, "on_the_dopant_percent": 0.0, "split_in_the_minority_spin_between": [{"shift_eV": -0.152, "weight_percent": 9}, {"shift_eV": -0.05, "weight_percent": 90}], "minority_spin_over_majority_eV": -0.008}, "impurity_bands_in_the_gap": [{"spin": "majority", "mean_eV": 2.39, "range_eV": [2.16, 2.59], "filled_percent": 67, "on_the_dopant_percent": 55, "on_its_neighbours_percent": 14, "can_hold_electrons": 3}], "dopant's_own_levels": [{"shell": "d", "lies": "in the gap", "spin": "majority", "mean_eV": 2.4, "range_eV": [2.16, 2.59], "filled_percent": 64, "on_the_dopant_percent": 56}], "energies_looked_at_eV": [-1.0, 5.8]}, "LAK, a meta-GGA made for gaps and bonding": {"k_mesh": "6×6×6, through Γ", "spin": "It was started with a moment, and the array's moments are all parallel. An edge's level is the two spins' mean.", "outcome": "The dopant mixes so strongly with the host's conduction band that its electrons are neither clearly free nor clearly bound, so they are given no number, Fermi level or mass.", "moment_bohr_magnetons": {"cell": 2.0, "in_the_dopant's_sphere": 1.27, "in_its_neighbours'": -0.01}, "undoped_gap_eV": 2.494, "conduction_edge": {"note": "It isn't well defined, since the dopant spreads its weight over levels that lie well apart.", "split_in_the_majority_spin_between": [{"shift_eV": -0.583, "weight_percent": 44}, {"shift_eV": 0.097, "weight_percent": 45}, {"shift_eV": 0.725, "weight_percent": 10}]}, "valence_edge": {"shift_eV": -0.05, "weight_kept_percent": 99, "on_the_dopant_percent": 0.0, "minority_spin_over_majority_eV": -0.002}, "impurity_bands_in_the_gap": [{"spin": "majority", "mean_eV": 2.19, "range_eV": [1.96, 2.38], "filled_percent": 67, "on_the_dopant_percent": 56, "on_its_neighbours_percent": 14, "can_hold_electrons": 3}], "dopant's_own_levels": [{"shell": "d", "lies": "in the gap", "spin": "majority", "mean_eV": 2.19, "range_eV": [1.96, 2.38], "filled_percent": 64, "on_the_dopant_percent": 57}], "energies_looked_at_eV": [-1.2, 5.6]}, "no_result": {"HSE06": "It wasn't run in this cell."}}, "run_times": ["PBEsol relaxation of a doped cell in VASP, 6 runs (80 atoms): 477 to 1,307 s each on 16 vCPUs (AMD EPYC, Intel Xeon).", "r²SCAN relaxation of a doped cell in VASP, 7 runs (40 to 80 atoms): 607 to 7,036 s each on 32 vCPUs (AMD EPYC, Intel Xeon).", "PBEsol relaxation of a doped cell in VASP, 6 runs (40 atoms): 264 to 532 s each on 8 vCPUs (AMD EPYC).", "r²SCAN relaxation of a doped cell in VASP, 2 runs (40 atoms): 346 to 427 s each on 16 vCPUs (AMD EPYC, Intel Xeon).", "r²SCAN stress of the doped cell in VASP (80 atoms): 5,204 s on 32 vCPUs (AMD EPYC).", "r²SCAN stress of the undoped cell in VASP (80 atoms): 1,286 s on 32 vCPUs (AMD EPYC).", "r²SCAN bands of the doped cell in VASP (80 atoms): 2,626 s on 32 vCPUs (AMD EPYC).", "r²SCAN bands of the undoped cell in VASP (80 atoms): 751 s on 32 vCPUs (AMD EPYC).", "r²SCAN bands of the undoped cell with carriers in a uniform background in VASP (80 atoms): 858 s on 32 vCPUs (Intel Xeon).", "TASK bands of the doped cell in VASP (80 atoms): 3,223 s on 32 vCPUs (Intel Xeon).", "TASK bands of the undoped cell in VASP (80 atoms): 886 s on 32 vCPUs (Intel Xeon).", "TASK bands of the undoped cell with carriers in a uniform background in VASP (80 atoms): 1,748 s on 32 vCPUs (AMD EPYC).", "LAK bands of the doped cell in VASP (80 atoms): 2,199 s on 32 vCPUs (AMD EPYC).", "LAK bands of the undoped cell in VASP (80 atoms): 1,447 s on 32 vCPUs (Intel Xeon).", "LAK bands of the undoped cell with carriers in a uniform background in VASP (80 atoms): 1,710 s on 32 vCPUs (AMD EPYC)."]}